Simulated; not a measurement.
{"formula": "Li3YNp2Se6", "space_group": "C2/m", "property": "relaxed structure and formation energy", "method": {"name": "r²SCAN", "program": "dft", "known_error": "On compounds of Pa to Cm in our tests, with or without rVV10, it missed over 50 measured formation enthalpies by 0.07 to 0.08 eV per atom and 147 volumes by 2.2% on average."}, "notes": ["A learned potential took the relaxation's first steps, and DFT finished it. No distortion of lower symmetry was looked for, except any that an order of spins or orbitals brings, so the crystal may be unstable against one.", "The values with spin–orbit coupling rest on a further run, with no atom moved and the spins started along c. All the others leave it out. With Pa to Cm we haven't tested the coupling's effect on the formation energy against measurement, and it can differ much between functionals and between programs.", "The hull is built from a list of measured and predicted phases of these elements, in the same method. Most of those were relaxed by a learned potential and then loosely by DFT, which in a few left the potential's cell as it was.", "In our tests the cohesive energies of 22 transition metals missed by 0.4 eV per atom on average, and a compound carries its elements' errors in proportion.", "In our tests the cohesive energies of Th to Cm missed by up to 1 eV per atom.", "A label such as Li1 counts that element's sites, in the structure's order.", "Our list of phases has no other structure of this formula, so none was compared.", "A partly filled 5f shell has several states in r²SCAN, and a calculation can end in one that is up to 0.1 eV per atom above the lowest, with another gap and another ranking of the magnetic orders.", "The moments on neptunium are the spins alone, without the orbital moment, which opposes the spin and is usually as large or larger. The real moments on neptunium, and their order, may be quite different, or they may vanish.", "Neptunium has no stable isotope, so this crystal is radioactive.", "With spin–orbit coupling a gap in r²SCAN is usually too narrow, so it needn't be nearer the real one than the gap without.", "r²SCAN can choose the wrong magnetic order, or give one to a crystal that really has none."], "caution": "Some of these results are doubtful; see the notes after them.", "values": {"formation_energy_eV_per_atom": -1.819, "energy_above_hull_meV_per_atom": 11, "cohesive_energy_eV_per_atom": 4.55, "band_gap_eV": 0.59, "gap_is_direct": false, "least_direct_gap_eV": 0.99, "density_g_per_cm3": 6.05, "volume_Å3_per_atom": 24.2, "magnetic_order": "ferromagnetic", "kind_of_order_is_decided_in_this_method": true, "net_moment_μB_per_formula_unit": 8.0, "formation_energy_with_spin_orbit_eV_per_atom": -1.785, "band_gap_with_spin_orbit_eV": 0.37, "dimensions_of_bonding": 3, "is_polar": false, "nearest_neighbours_Å": {"Li–Se": 2.83, "Y–Se": 2.87, "Np–Se": 2.93}, "neighbours": {"Li1": "6 Se (4 at 2.86 and 2 at 2.92 Å) [LiSe₆ octahedron, angles 87 to 93°]", "Li2": "6 Se (2 at 2.83, 2 at 2.85 and 2 at 2.95 Å) [LiSe₆ octahedron, angles 86 to 93°]", "Y": "6 Se at 2.87 Å [YSe₆ octahedron]", "Np": "6 Se at 2.93 Å [NpSe₆ octahedron]", "Se1": "3 Li (2 at 2.83 and 1 at 2.92 Å), 1 Y at 2.87 Å and 2 Np at 2.93 Å", "Se2": "3 Li (1 at 2.85, 1 at 2.86 and 1 at 2.95 Å), 1 Y at 2.87 Å and 2 Np at 2.93 Å"}, "lowest_mixture_of_other_formulas": [{"formula": "Np2Se3", "space_group": "Pnma", "share_of_atoms": 0.417, "formation_energy_eV_per_atom": -1.964, "structure_is_by_analogy": true}, {"formula": "LiYSe2", "space_group": "R-3m", "share_of_atoms": 0.333, "formation_energy_eV_per_atom": -1.961, "structure_is_from": "the Materials Project"}, {"formula": "Li2Se", "space_group": "Fm-3m", "share_of_atoms": 0.25, "formation_energy_eV_per_atom": -1.429, "structure_is_from": "the Materials Project"}], "energy_above_that_mixture_meV_per_atom": 11}, "structure": {"cell": {"a": 7.191, "b": 12.459, "c": 6.91, "beta": 110.24}, "sites": [["Li", "2a", 0, 0, 0], ["Li", "4g", 0, 0.3364, 0], ["Y", "2d", 0, 0.5, 0.5], ["Np", "4h", 0, 0.167, 0.5], ["Se", "4i", 0.2578, 0, 0.7536], ["Se", "8j", 0.2519, 0.1631, 0.2449]], "relaxed_in": "r²SCAN", "before_relaxation": {"source": "a calculated one from the Alexandria database", "space_group": "C2/m", "cell": {"a": 7.087, "b": 12.273, "c": 6.906, "beta": 110}, "sites": [["Li", "2a", 0, 0, 0], ["Li", "4g", 0, 0.3349, 0], ["Y", "2d", 0, 0.5, 0.5], ["Np", "4h", 0, 0.1667, 0.5], ["Se", "4i", 0.2528, 0, 0.7558], ["Se", "8j", 0.2485, 0.1662, 0.2444]]}}, "notes_on_the_results": {"notes": ["Through its 6 Se, each Li shares edges with 6 Li, 2 Y and 4 Np, and corners with 2 Y and 4 Np. Through its 6 Se, Y shares edges with 6 Li and 6 Np, and corners with 6 Li. Through its 6 Se, Np shares edges with 6 Li, 3 Y and 3 Np, and corners with 6 Li.", "The formation energy is relative to bcc Li, hcp Y (ferromagnetic in r²SCAN, unlike the real metal; the moments lower that metal by about 40 meV per Y atom), α-Np and trigonal Se.", "The gap depends on the magnetic order: on the k-points of the final runs in r²SCAN, an order with opposed spins at +1.2 meV per Np has a gap about 0.4 eV wider than the given order's.", "The band gap is indirect, from Γ to the zone-boundary point k = (0.5, 0.5, −0.5). Both edges of the gap belong to the majority spin. The least direct gap within one spin lies at the zone-boundary point k = (0, 1, 0). r²SCAN puts the filled 5f levels of neptunium too high and the empty ones too low, so the real gap may be much wider than r²SCAN's. Here k is in the reciprocal axes of the conventional cell."]}, "run_times": {"relaxation_and_ground_state": ["The learned potential PET-OMat, first guess at the structure, which DFT may not use (12 atoms): 8 s on 4 vCPUs (Intel Xeon).", "r²SCAN single point, 6 runs (12 atoms, spin-polarised): from 35 s (36 k-points) to 74 s (48 k-points, light settings) on 4 vCPUs, summing to 5.8 min.", "r²SCAN single point, 16 runs (spin-polarised): from 14 s (24 atoms, 20 k-points, light settings) to 3.3 min (24 atoms, 90 k-points) on 16 vCPUs, summing to 13 min.", "r²SCAN relaxation (12 atoms, 80 k-points, spin-polarised, 7 steps): 94 s on 16 vCPUs (Intel Xeon).", "r²SCAN single point with band energies, 2 runs (12 atoms, 180 k-points, spin-polarised): 52 s (bands at 41 k-points) and 55 s (bands at 147 k-points) on 16 vCPUs (Intel Xeon).", "r²SCAN single point with band energies (12 atoms, 36 k-points, bands at 15 k-points, spin-polarised): 41 s on 4 vCPUs (AMD EPYC).", "r²SCAN+SOC single point with band energies, 2 runs (12 atoms, 36 k-points): 3.1 min (bands at 15 k-points) and 6.6 min (with a search for the band edges over many further k-points) on 16 vCPUs (Intel Xeon).", "Together these used 7.3 vCPU-hours."]}}